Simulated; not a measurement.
{"formula": "Sc3SbS", "space_group": "C2/c", "property": "Bader charges", "method": {"name": "r²SCAN, with Bader's analysis of the density", "program": "our DFT code", "known_error": "In our tests on over 100 crystals, our DFT code's and VASP's mean charges of an element differed by 0.01 e in the median, and by about 0.3 e at most, in perchlorates, where our DFT code's match a calculation with all the electrons."}, "notes": ["Sites are numbered by element in the order of the structure's list, and are given only where an element's atoms differ by 0.05 e or more.", "A Bader charge is not an oxidation state: in a salt it's usually smaller, and in an alloy it also counts how the atoms share the space.", "Our own script averages the atoms' charges, and gives any maximum of the density on a bond between two like atoms of a non-metal or metalloid to those atoms.", "Electrons between the atoms, as in an electride, count as an atom's unless the density has a maximum there.", "The values leave out spin–orbit coupling."], "structure": {"cell": {"a": 11.005, "b": 13.105, "c": 6.112, "beta": 97.4}, "sites": [["Sc", "8f", 0.1009, 0.1436, 0.0412], ["Sc", "8f", 0.1301, 0.2956, 0.6264], ["Sc", "8f", 0.135, 0.428, 0.1156], ["Sb", "8f", 0.1684, 0.0814, 0.52], ["S", "4e", 0, 0.2902, 0.25], ["S", "4e", 0, 0.5632, 0.25]], "relaxed_in": "r²SCAN", "starting_structure": "a calculated one from the Alexandria database"}, "values": {"mean_charges_e": {"Sc": 1.2, "Sb": -1.88, "S": -1.73}, "charges_of_unlike_sites_e": {"Sc1": 1.15, "Sc2": 1.13, "Sc3": 1.33, "S1": -1.68, "S2": -1.77}, "mean_basin_volumes_Å3": {"Sc": 15.3, "Sb": 39.3, "S": 24.2}}, "ground_state": {"method": "r²SCAN", "program": "our DFT code", "energy_above_hull_meV_per_atom": 117, "magnetic_order": "none"}, "run_times": {"this_property": ["Our DFT code, r²SCAN single point with Bader charges (20 atoms, 224 k-points): 38 s on 16 vCPUs (AMD EPYC)."]}}